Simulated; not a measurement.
{"material": "amorphous SiO₂/largely crystalline HfO₂ with an oxide layer of 50% Ba and 50% Bi", "family": "dipole layers between amorphous silica and largely crystalline hafnia", "design": {"dopant": "Ba", "codopant": "Bi", "share": 50}, "added_cations_1e14_per_cm2": {"Ba": 3.63, "Bi": 3.63}, "method": "Learned potentials made this structure. NEP89 quenched the two films, and PET-MAD relaxed them, and then, with every mass set to 25 u, melted the middle of the stack at 5000 K, held it at 3200 K for 4.5 ps, cooled it to 1400 K in 9 ps and then to 100 K, and relaxed it. r²SCAN at 500 eV (PAW, Γ point, dipole correction) then relaxed it for up to 12 steps, towards 0.12 eV/Å. Atoms tagged 0 stayed where the potentials put them, and those tagged 2 moved as one body. The undoped stacks' and crystalline oxides' values were calculated beforehand in the DFT code, with the same PAW files. A threshold shift is the vacuum step of a blank, which is the same stack with a layer of HfO₂, less this stack's.", "check_against_measurements": "This method missed its check: for six elements, differences between mean shifts were 0.32 V off, where 0.25 was allowed and predicting no change gives 0.44. That supports a large change's direction, and not its size. The other quantities are unchecked. No measured shift was compared for Ba. No measured shift was compared for Bi.", "limits": "There is no silicon channel, gate metal or fixed charge, and the layer was put at the interface by hand. The potentials have no explicit long-range electrostatics. PET-MAD's energies favour large dipoles more than r²SCAN's do, so it probably exaggerates differences between layers. The slab's free faces can set its gap. The melt's height is fixed by an assumed volume for each oxide, which the added thickness mostly repeats.", "note": "This is one small glass. Its step scatters from glass to glass by 0.6 to 1.2 V, depending on the layer, so only the mean of many is a prediction. A state's shares are as the DFT code divides it among the atoms, and another division would give other shares.", "zero_of_the_shifts": "The blank only adds HfO₂ to HfO₂, which should shift nothing, yet its vacuum step lies 0.26 ± 0.05 V from that of the stack with no layer, for an unknown cause. So the zero of these shifts is unsure by about that much, and those from the blank were mostly more negative than the measured ones.", "threshold_shift_of_all_cells_V": {"mean": -1.156, "standard_error": 0.077, "cells": 127, "mean_from_the_stack_with_no_layer": -0.893}, "r2SCAN": {"vacuum_step_hafnia_less_silica_eV": -0.184, "slab_gap_eV": 3.746, "highest_filled_state_shares": {"O": 0.91, "Si": 0.0, "Hf": 0.04, "Ba": 0.0, "Bi": 0.05}, "lowest_empty_state_shares": {"O": 0.42, "Si": 0.01, "Hf": 0.06, "Ba": 0.0, "Bi": 0.5}, "threshold_shift_V": -0.612, "largest_force_left_eV_per_angstrom": 0.473, "dopants": {"Ba": {"effective_coordination_number": 6.05, "oxygen_bond_angstrom": 2.727, "share_of_its_oxygens_on_Si": 0.5, "share_of_its_oxygens_on_Hf": 0.58}, "Bi": {"effective_coordination_number": 2.98, "oxygen_bond_angstrom": 2.145, "share_of_its_oxygens_on_Si": 0.17, "share_of_its_oxygens_on_Hf": 0.75}}, "Si_O_Si_bridges": 44, "oxygens_on_one_Si": 8, "O_O_bonds": 0}, "structure_from_the_learned_potentials": {"cell_angstrom": [10.5, 10.5, 30.0], "elements": "O Si O O Si O O O Si O O O Si Si O O Si O O Si Si Si O O O O O O O Si Si O O Si O Si Si O Si O O O O O O O Si O O Si O Si O Si O Si O O O Si O O O Si O O Si Si O O O O O O Hf O O Hf O Hf O Hf O O Hf O O O O O O Hf O O Hf Hf O O Hf O Hf O O O O O O Hf Hf Hf O Hf O Hf Hf O Hf O O O O Hf O O O Hf Hf O O Hf O O O Hf O O Hf O O O Hf O O O Ba Ba O O O Bi Bi O O O Ba Ba O O O O Bi Bi", "tags": "111010011110011110000000011011011100110100001000111110100110100100001011222122221211212122112121111122112111112221121122112212211222121112221221111111111111111111", "positions_angstrom": [[0.122, 7.75, 12.659], [9.947, 9.199, 12.287], [5.971, 6.173, 9.402], [5.727, 4.44, 7.537], [2.733, 8.355, 11.056], [9.86, 3.636, 6.138], [4.069, 10.345, 7.876], [7.586, 7.956, 10.698], [0.829, 0.585, 14.413], [6.94, 3.934, 9.989], [6.295, 7.743, 13.065], [3.89, 1.062, 5.534], [5.192, 7.603, 6.322], [5.89, 1.0, 11.303], [1.338, 4.805, 10.415], [3.311, 5.688, 9.223], [1.738, 6.06, 9.444], [2.062, 2.992, 5.886], [9.553, 6.292, 6.296], [6.739, 4.906, 8.695], [4.602, 10.347, 6.331], [10.162, 10.208, 6.764], [0.714, 2.523, 8.074], [4.682, 3.587, 5.45], [3.867, 2.398, 7.792], [8.449, 9.159, 12.945], [0.802, 9.865, 15.507], [0.279, 1.008, 5.966], [9.002, 2.386, 9.532], [8.572, 8.686, 9.614], [3.622, 2.554, 6.173], [1.627, 7.537, 10.181], [2.38, 1.054, 14.192], [7.117, 8.67, 12.1], [6.201, 0.14, 6.498], [4.479, 6.776, 9.165], [1.402, 6.89, 13.268], [0.56, 1.143, 10.436], [4.22, 1.172, 8.818], [3.065, 1.42, 9.893], [7.399, 4.626, 5.562], [4.439, 8.884, 5.624], [8.222, 4.952, 8.009], [5.248, 6.187, 5.527], [5.564, 1.145, 9.703], [1.017, 6.368, 8.003], [5.783, 4.693, 5.945], [9.318, 7.638, 8.631], [1.313, 5.276, 12.921], [2.075, 4.241, 11.821], [2.472, 9.966, 11.344], [2.03, 1.135, 11.062], [0.254, 10.427, 12.964], [8.778, 4.847, 6.462], [6.204, 9.954, 11.689], [7.301, 9.563, 7.001], [8.658, 9.953, 6.222], [1.908, 2.548, 11.974], [2.724, 7.633, 12.538], [10.303, 7.266, 7.387], [7.282, 1.799, 11.486], [10.142, 0.188, 8.318], [4.367, 7.405, 7.692], [8.086, 2.994, 10.728], [7.586, 9.566, 8.604], [0.325, 8.695, 6.733], [10.347, 1.604, 9.085], [0.586, 2.57, 6.458], [8.746, 3.814, 11.946], [6.732, 8.081, 6.599], [9.658, 9.355, 10.668], [4.165, 7.929, 10.328], [8.679, 9.361, 22.536], [5.18, 6.638, 22.735], [1.681, 8.113, 24.121], [3.62, 2.675, 20.155], [3.422, 1.717, 24.545], [10.427, 0.276, 23.015], [5.173, 4.109, 22.539], [10.427, 5.525, 23.022], [7.104, 8.231, 20.254], [5.182, 8.112, 24.126], [3.403, 10.135, 20.763], [5.189, 10.497, 18.516], [6.928, 0.274, 23.022], [3.61, 5.294, 20.944], [6.926, 1.714, 24.55], [5.807, 3.667, 14.163], [10.43, 9.408, 24.488], [1.678, 6.638, 22.733], [6.793, 6.941, 17.38], [8.676, 3.993, 20.439], [1.677, 1.389, 22.729], [3.628, 4.381, 12.101], [8.674, 2.861, 24.126], [3.347, 6.272, 19.242], [6.866, 0.174, 20.911], [1.806, 9.683, 18.306], [5.322, 9.502, 20.336], [3.112, 6.884, 17.283], [1.674, 2.86, 24.122], [6.933, 9.408, 24.498], [4.756, 1.366, 15.459], [10.232, 2.871, 20.054], [3.43, 6.968, 24.545], [5.081, 6.552, 15.355], [5.165, 5.152, 18.878], [5.216, 3.805, 20.463], [1.658, 8.298, 16.573], [4.009, 2.442, 14.047], [10.426, 1.714, 24.546], [3.428, 5.525, 23.02], [8.679, 6.639, 22.734], [5.003, 7.85, 16.887], [1.501, 9.4, 20.32], [8.677, 1.391, 22.733], [0.046, 6.508, 19.319], [10.297, 5.395, 20.956], [3.432, 9.411, 24.496], [10.431, 6.966, 24.549], [10.04, 8.283, 19.984], [8.628, 9.714, 20.288], [5.185, 9.359, 22.54], [5.178, 1.387, 22.736], [1.642, 5.055, 18.865], [8.681, 8.112, 24.123], [6.927, 5.524, 23.023], [8.657, 5.564, 18.991], [1.767, 2.4, 18.099], [3.427, 0.275, 23.019], [6.918, 4.157, 24.5], [1.684, 9.36, 22.535], [6.319, 9.263, 16.086], [5.174, 2.862, 24.124], [10.445, 0.109, 20.869], [6.986, 2.988, 19.942], [1.684, 3.28, 19.845], [8.668, 4.111, 22.542], [6.932, 6.964, 24.55], [1.674, 4.109, 22.539], [6.806, 6.505, 19.3], [10.42, 4.156, 24.496], [3.423, 4.16, 24.497], [1.919, 7.458, 19.987], [5.855, 5.403, 12.275], [8.462, 7.333, 15.533], [4.839, 7.785, 19.146], [0.184, 7.121, 17.336], [4.756, 1.443, 12.349], [6.808, 0.485, 17.19], [3.176, 0.742, 17.478], [1.474, 7.106, 14.849], [3.525, 9.205, 16.27], [3.341, 3.906, 15.299], [4.44, 9.541, 13.927], [0.987, 4.354, 16.191], [10.423, 1.902, 14.764], [6.87, 5.327, 20.966], [8.258, 10.124, 18.399], [9.04, 4.722, 14.981], [5.228, 4.561, 16.024], [8.571, 3.003, 14.032]]}, "structure_after_r2SCAN": {"cell_angstrom": [10.5, 10.5, 30.0], "elements": "O Si O O Si O O O Si O O O Si Si O O Si O O Si Si Si O O O O O O O Si Si O O Si O Si Si O Si O O O O O O O Si O O Si O Si O Si O Si O O O Si O O O Si O O Si Si O O O O O O Hf O O Hf O Hf O Hf O O Hf O O O O O O Hf O O Hf Hf O O Hf O Hf O O O O O O Hf Hf Hf O Hf O Hf Hf O Hf O O O O Hf O O O Hf Hf O O Hf O O O Hf O O Hf O O O Hf O O O Ba Ba O O O Bi Bi O O O Ba Ba O O O O Bi Bi", "tags": "111010011110011110000000011011011100110100001000111110100110100100001011222122221211212122112121111122112111112221121122112212211222121112221221111111111111111111", "positions_angstrom": [[0.007, 7.624, 12.46], [9.899, 9.125, 12.223], [5.974, 6.172, 9.392], [5.727, 4.44, 7.537], [2.69, 8.322, 11.03], [9.86, 3.636, 6.138], [4.069, 10.345, 7.876], [7.604, 7.889, 10.668], [0.765, 0.447, 14.367], [6.928, 3.899, 9.964], [6.357, 7.592, 13.038], [3.89, 1.062, 5.534], [5.192, 7.603, 6.322], [5.858, 0.88, 11.272], [1.274, 4.738, 10.293], [3.31, 5.685, 9.154], [1.743, 6.023, 9.41], [2.062, 2.992, 5.886], [9.553, 6.292, 6.296], [6.739, 4.906, 8.695], [4.602, 10.347, 6.331], [10.162, 10.208, 6.764], [0.714, 2.523, 8.074], [4.682, 3.587, 5.45], [3.867, 2.398, 7.792], [8.419, 9.125, 12.909], [0.613, 9.723, 15.445], [0.279, 1.008, 5.966], [8.971, 2.346, 9.501], [8.556, 8.673, 9.601], [3.622, 2.554, 6.173], [1.613, 7.498, 10.142], [2.337, 0.86, 14.165], [7.112, 8.574, 12.072], [6.201, 0.14, 6.498], [4.479, 6.776, 9.165], [1.26, 6.79, 13.124], [0.561, 1.177, 10.446], [4.22, 1.172, 8.818], [3.042, 1.399, 9.856], [7.399, 4.626, 5.562], [4.439, 8.884, 5.624], [8.222, 4.952, 8.009], [5.248, 6.187, 5.527], [5.567, 1.089, 9.673], [1.017, 6.368, 8.003], [5.783, 4.693, 5.945], [9.318, 7.638, 8.631], [1.284, 5.172, 12.801], [2.08, 4.202, 11.674], [2.447, 9.932, 11.29], [2.044, 1.106, 11.052], [0.261, 10.296, 12.901], [8.778, 4.847, 6.462], [6.175, 9.835, 11.646], [7.301, 9.563, 7.001], [8.658, 9.953, 6.222], [1.983, 2.53, 11.958], [2.599, 7.589, 12.51], [10.303, 7.266, 7.387], [7.238, 1.706, 11.443], [10.142, 0.188, 8.318], [4.367, 7.405, 7.692], [8.041, 2.916, 10.703], [7.586, 9.566, 8.604], [0.325, 8.695, 6.733], [10.347, 1.604, 9.085], [0.586, 2.57, 6.458], [8.7, 3.68, 11.952], [6.732, 8.081, 6.599], [9.616, 9.386, 10.625], [4.143, 7.904, 10.34], [8.23, 8.562, 22.281], [4.731, 5.84, 22.48], [1.232, 7.314, 23.866], [3.172, 1.897, 19.718], [2.973, 0.918, 24.29], [9.977, -0.523, 22.76], [4.724, 3.31, 22.284], [9.978, 4.726, 22.767], [6.723, 7.483, 20.098], [4.733, 7.313, 23.871], [2.991, 9.433, 20.559], [4.91, 9.456, 18.26], [6.479, -0.524, 22.767], [2.986, 4.389, 20.626], [6.476, 0.915, 24.295], [5.759, 3.418, 14.009], [9.981, 8.609, 24.233], [1.229, 5.839, 22.478], [6.405, 6.402, 17.247], [8.214, 3.263, 20.175], [1.227, 0.59, 22.474], [3.604, 4.537, 11.748], [8.225, 2.062, 23.871], [2.905, 5.589, 18.95], [6.441, -0.565, 20.658], [1.418, 9.268, 18.224], [4.913, 8.731, 20.155], [2.751, 6.485, 17.133], [1.225, 2.062, 23.868], [6.484, 8.609, 24.244], [4.959, 0.943, 15.286], [9.761, 2.118, 19.976], [2.98, 6.17, 24.29], [4.765, 6.287, 15.2], [4.717, 4.427, 18.641], [4.773, 3.067, 20.179], [1.369, 8.06, 16.429], [4.06, 2.077, 14.099], [9.977, 0.915, 24.291], [2.978, 4.726, 22.765], [8.23, 5.84, 22.479], [4.643, 7.537, 16.839], [1.063, 8.676, 20.15], [8.228, 0.593, 22.478], [-0.371, 5.866, 18.997], [10.077, 4.547, 20.634], [2.983, 8.612, 24.242], [9.982, 6.167, 24.294], [9.644, 7.538, 19.884], [8.217, 8.98, 20.052], [4.736, 8.56, 22.285], [4.729, 0.589, 22.481], [1.182, 4.477, 18.507], [8.232, 7.313, 23.868], [6.478, 4.725, 22.768], [8.25, 4.896, 18.816], [1.114, 1.917, 18.136], [2.978, -0.524, 22.764], [6.468, 3.358, 24.245], [1.235, 8.561, 22.281], [6.082, 8.795, 15.92], [4.725, 2.064, 23.87], [10.0, -0.615, 20.651], [6.537, 2.243, 19.643], [1.092, 2.955, 19.909], [8.219, 3.312, 22.287], [6.482, 6.166, 24.296], [1.225, 3.311, 22.284], [6.366, 5.822, 19.107], [9.97, 3.358, 24.241], [2.974, 3.361, 24.242], [1.531, 6.777, 19.761], [5.823, 5.268, 12.257], [8.157, 7.125, 15.477], [4.452, 6.999, 19.087], [-0.131, 6.747, 17.166], [4.672, 1.301, 12.256], [6.446, -0.042, 17.14], [2.627, 0.613, 17.884], [1.162, 6.919, 14.709], [3.211, 8.762, 16.048], [3.374, 3.501, 15.407], [4.402, 9.233, 13.883], [0.887, 4.225, 15.766], [10.389, 1.796, 14.646], [6.4, 4.533, 20.714], [7.973, 9.374, 18.153], [8.766, 4.496, 14.898], [5.271, 4.37, 15.898], [8.397, 2.753, 13.964]]}, "run_times": ["melt and quench of 2 cells with the learned potential PET-MAD, 64 runs (162 atoms): 2,281 to 5,493 s each on 4 vCPUs (AMD EPYC, Intel Xeon).", "r²SCAN relaxation, 128 runs (162 atoms): 98 to 1,058 s each on 16 vCPUs (AMD EPYC, Intel Xeon).", "HSE06 single point, 4 runs (162 atoms): 398 to 1,083 s each on 16 vCPUs (AMD EPYC, Intel Xeon)."]}